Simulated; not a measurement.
{"formula": "CePa3Se8", "space_group": "R-3m", "property": "orbital make-up of the electronic states", "method": {"name": "r²SCAN+rVV10, with Löwdin's projections of the states", "program": "our DFT code", "known_error": "In our tests on 61 crystals, our DFT code and VASP agreed within 0.05 eV on a centre and 1 point on a share nine times in ten, but another choice of orbitals often changes a share by 10 to 60% of itself, and typically moves a centre by 0.1 eV, or by 0.3 for an early metal's d and 0.7 for a metal's p."}, "notes": ["Our DFT code projects the states on free atoms' orbitals, made orthogonal by Löwdin's method, and our own script averages over energy, so counts and shares are approximate.", "A shell's centre is the mean energy of the middle 80% of its filled states, over all its element's atoms, and its marks are the means around their 10% and 90% points. Its count includes its share of the bonds, so a formally empty shell has one too.", "Energies are from the Fermi level, and states are counted down to −12 eV, or −17 for Ce 5d, Pa 6d and Se 4p. A shell may have gaps between its marks, so its centre is a mean and needn't be a level. Weight in a distant band can pull a mark far out, and the centre too.", "In reality the 5f states of Pa are much changed by spin–orbit coupling and by correlation, which are left out, so their figures are only a rough guide.", "Densities of states are of both spins, and are converged to about 5%, except beside narrow peaks and in dips. Those at the Fermi level are averaged over about 0.1 eV, so beside a steep edge they take in its tail.", "The rest of the states lies in shells that aren't named, such as most elements' outer s, or in no orbital, as between the atoms. Most metals' empty p shells aren't projected on, so their neighbours' counts and shares take in part of that weight.", "The d shells of Ce and Pa are wide enough to take in part of the neighbours' states, so their weight in the filled states and at the Fermi level can be too high.", "These states are calculated without spin–orbit coupling, which would split Ce 4f and Se 4p.", "The remaining notes are on the crystal's structure and ground state.", "Few compounds of Pa have been made, so a missing competing phase is likelier than usual.", "r²SCAN leaves the 4f electron of trivalent Ce at the Fermi level, which can make an insulator a metal. A partly filled 4f shell has several states in r²SCAN, and a calculation can end in one that is up to 0.1 eV per atom above the lowest.", "A partly filled 5f shell has several states in r²SCAN, and a calculation can end in one that is up to 0.1 eV per atom above the lowest, with another gap and another ranking of the magnetic orders.", "r²SCAN puts the filled 5f levels of protactinium too high and the empty ones too low, which can close a gap, and then makes its magnetic order unreliable.", "r²SCAN+rVV10 can give a metal moments that are too large, or that the real one lacks, and can choose the wrong order."], "caution": "The crystal's structure or ground state is in some doubt; see the notes after the results.", "values": {"filled_shells": {"Ce 5d": {"electrons_per_atom": 1.7, "centre_eV": null, "lower_mark_eV": null, "upper_mark_eV": -1.6}, "Ce 4f": {"electrons_per_atom": 1.3, "centre_eV": -0.39, "lower_mark_eV": -2.1, "upper_mark_eV": -0.1}, "Pa 6d": {"electrons_per_atom": 2.4, "centre_eV": null, "lower_mark_eV": null, "upper_mark_eV": -2.0}, "Pa 5f": {"electrons_per_atom": 1.8, "centre_eV": -1.61, "lower_mark_eV": -3.7, "upper_mark_eV": -0.1}, "Se 4p": {"electrons_per_atom": 4.4, "centre_eV": -3.31, "lower_mark_eV": -5.0, "upper_mark_eV": -1.6}}, "states_at_the_fermi_level_per_eV_per_atom": 0.46, "mean_states_per_eV_per_atom_in_ranges_from_the_fermi_level": {"−1.5 to 0 eV": 0.31, "−0.3 to 0 eV": 0.67, "0 to 0.3 eV": 0.3, "0 to 1.5 eV": 2.1}, "shares_at_the_fermi_level_percent": {"Pa 5f": 55, "Ce 4f": 37, "Se 4p": 4, "Pa 6d": 2, "the rest": 1}, "states_at_the_fermi_level_per_eV_per_atom_of_its_element": {"Ce 5d": 0.021, "Ce 4f": 2.05, "Pa 6d": 0.041, "Pa 5f": 1.02, "Se 4p": 0.027}}, "structure": {"cell": {"a": 4.87, "c": 47.203}, "sites": [["Ce", "3a", 0, 0, 0], ["Pa", "3b", 0, 0, 0.5], ["Pa", "6c", 0, 0, 0.2497], ["Se", "6c", 0, 0, 0.0665], ["Se", "6c", 0, 0, 0.1871], ["Se", "6c", 0, 0, 0.3094], ["Se", "6c", 0, 0, 0.4376]], "relaxed_in": "r²SCAN+rVV10", "starting_structure": "a calculated one, made by putting other elements into a structure from the Materials Project or the Crystallography Open Database and relaxing it with the learned potential PET-OMat"}, "ground_state": {"method": "r²SCAN+rVV10", "program": "our DFT code", "energy_above_hull_meV_per_atom": 46, "magnetic_order": "ferromagnetic"}, "notes_on_the_results": {"notes": ["Part of Ce 5d lies far down, among the s bands, which pull its lower mark down to −12.0 eV, and can pull its centre too, which comes out at −4.09 eV, so neither is given as a value.", "Part of Pa 6d lies far down, among the s bands, which pull its lower mark down to −13.4 eV, and can pull its centre too, which comes out at −5.28 eV, so neither is given as a value.", "Within 1.5 eV of the Fermi level the density of states, per eV and atom and averaged over about 0.1 eV, is highest (4.10) at +1.05 eV. It stays above half of that from +0.63 to +1.43 eV. Unaveraged, it is under 0.002, as in a gap or a very light band, from about −1.17 to −0.52 eV.", "The remaining notes are on the crystal's structure and ground state.", "The ground state's moments on protactinium are the spins alone, without the orbital moments that spin–orbit coupling brings. The real moments on protactinium, and their order, may be quite different, or they may vanish.", "A distortion to a lower symmetry strains the crystal by up to 0.4% and shifts atoms by up to 0.01 Å, which is averaged out in the structure that is given.", "Spin–orbit coupling takes the ground state's density of states at the Fermi level from 0.46 to 0.74 per eV per atom. So large a change may come from a sharp peak, and is then unreliable."]}, "run_times": {"this_property": ["Our DFT code, r²SCAN+rVV10 single point with density of states (12 atoms, 243 k-points, 1,280-point k-mesh for the density of states, spin-polarised): 8.2 min on 16 vCPUs (Intel Xeon)."]}}